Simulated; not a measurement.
{"formula": "PbCu6O2(SeO3)2Cl5", "space_group": "C2/m", "property": "Bader charges", "method": {"name": "r²SCAN+U+rVV10 (U = 3 eV on Cu), with Bader's analysis of the density", "program": "our DFT code", "known_error": "In our tests on over 100 crystals, our DFT code's and VASP's mean charges of an element differed by 0.01 e in the median, and by about 0.3 e at most, in perchlorates, where our DFT code's match a calculation with all the electrons."}, "notes": ["Sites are numbered by element in the order of the structure's list, and are given only where an element's atoms differ by 0.05 e or more.", "A Bader charge is not an oxidation state: in a salt it's usually smaller, and in an alloy it also counts how the atoms share the space.", "Our own script averages the atoms' charges, and gives any maximum of the density on a bond between two like atoms of a non-metal or metalloid to those atoms.", "The values leave out spin–orbit coupling.", "The remaining notes are on the crystal's structure and ground state.", "In our tests on ten oxides and oxychlorides of divalent Cu, the gap in r²SCAN with a U missed measured ones by 0.4 eV on average, and was from 1.0 too narrow to 0.4 too wide.", "r²SCAN+U+rVV10 can choose the wrong magnetic order, or give one to a crystal that really has none.", "Where Cu is beyond divalent, the gap and the moments can be false: r²SCAN with a U gave both to LaCuO₃, whose films are paramagnetic metals (Wang et al., arXiv:2504.07369, 2025)."], "structure": {"cell": {"a": 18.312, "b": 6.056, "c": 15.375, "beta": 119.27}, "sites": [["Pb", "4i", 0.207, 0, 0.3611], ["Cu", "2a", 0, 0, 0], ["Cu", "2d", 0, 0.5, 0.5], ["Cu", "4i", 0.0683, 0, 0.4655], ["Cu", "4i", 0.3482, 0, 0.1636], ["Cu", "4i", 0.4389, 0, 0.0444], ["Cu", "8j", 0.0134, 0.2458, 0.2565], ["Se", "4i", 0.1305, 0, 0.7091], ["Se", "4i", 0.3556, 0, 0.7996], ["Cl", "4i", 0.0632, 0, 0.917], ["Cl", "4i", 0.2124, 0, 0.5598], ["Cl", "4i", 0.2339, 0, 0.1806], ["Cl", "4i", 0.3001, 0, 0.9912], ["Cl", "4i", 0.4138, 0, 0.5543], ["O", "4i", 0.0546, 0, 0.5841], ["O", "4i", 0.0692, 0, 0.3425], ["O", "4i", 0.4395, 0, 0.918], ["O", "4i", 0.4588, 0, 0.1772], ["O", "8j", 0.0951, 0.2199, 0.7454], ["O", "8j", 0.1179, 0.2836, 0.2503]], "relaxed_in": "r²SCAN+U+rVV10 (U = 3 eV on Cu)", "starting_structure": "a measured one from the Crystallography Open Database"}, "values": {"mean_charges_e": {"Pb": 1.43, "Cu": 1.09, "Se": 2.1, "Cl": -0.63, "O": -1.13}, "charges_of_unlike_sites_e": {"Cu1": 0.56, "Cu2": 0.56, "Cu3": 1.17, "Cu4": 1.17, "Cu5": 1.17, "Cu6": 1.22, "Cl1": -0.62, "Cl2": -0.66, "Cl3": -0.65, "Cl4": -0.55, "Cl5": -0.65}, "mean_basin_volumes_Å3": {"Pb": 24.1, "Cu": 11.9, "Se": 15.6, "Cl": 28.5, "O": 12.8}}, "ground_state": {"method": "r²SCAN+U+rVV10", "program": "our DFT code", "energy_above_hull_meV_per_atom": 13, "magnetic_order": "antiferromagnetic"}, "run_times": {"this_property": ["Our DFT code, r²SCAN+U+rVV10 single point with Bader charges (44 atoms, 72 k-points, spin-polarised): 6.4 min on 16 vCPUs (AMD EPYC)."]}}